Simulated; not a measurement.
{"film": "amorphous In–Ga oxide (In:Ga = 1:2)", "defect": "an oxygen vacancy", "method": "Plane-wave PAW DFT in VASP 6.6.1, with the potentials In_d, Ga_d_GW, Zn, O and H, at 450 eV, in a periodic amorphous cell of about 72 metal atoms, made self-consistent at the one k-point (¼, ¼, ¼). Each run begins with a rough one in PBEsol, which in a charged cell gives a BRMIX warning, as it starts from neutral atoms. Every run is a single point at a structure that r²SCAN relaxed in our DFT code, in a cell that a learned potential had quenched. A defect's structure is a minimum from a search about one site. It needn't be the lowest there, nor its charge the stable one. The cell has one defect for about 100 O, and a uniform background cancels any charge. Its O are matched to the perfect film's by the least movement, which also names any vacant site, and a distance from the defect is from the nearest of that site and its H. r²SCAN and LAK are meta-GGAs, and HSE06 is a screened hybrid. A hyperfine coupling, as ESR or ENDOR sees it, is between the cell's one unpaired electron and a nucleus, with the atoms at rest, scalar relativity and no spin–orbit coupling. It has an isotropic (Fermi contact) part and a dipolar one, and its principal values include both. The core's polarisation is included for O, and left out for the metals. The nuclear g-factors are 5.586 for ¹H, −0.758 for ¹⁷O, 1.231 for ¹¹⁵In, 1.344 for ⁶⁹Ga and 0.350 for ⁶⁷Zn, from PySCF's table. An atom's spin is that within its own sphere, so the atoms' spins add up to less than one, and H's small sphere holds only about 37% of a neutral H atom's. The spread is the share of the atoms over which the spin lies, by the participation ratio of their spins' sizes. The pattern's standard deviation is that in field of all the ESR lines together, resolved splittings included, from the couplings of all the cell's In, Ga and H, taken as those isotopes, over all directions, at a g of 2 and in a much greater field. It isn't one line's width, and where one nucleus gives most of it, ESR may see separate lines. In, Ga and Zn count as bonded to O within 2.65, 2.35 and 2.5 Å, and to H within 2.45, 2.2 and 2.25, and H to O within 1.3.", "film's_making": "The film is modelled by 8 cubic, periodic and stoichiometric cells of 180 atoms, with no surface and no hydrogen of their own. A learned potential cooled each from a melt, at 10 K/ps from 1,900 to 700 K, at no pressure. r²SCAN relaxed the cells to zero pressure, though a cube keeps a shear stress of about 1 GPa, and aged them: it put a vacancy (neutral, and +2) or a proton at each O, or a hydride beside each metal atom, relaxed, undid that and relaxed again, and kept any form that was over 0.04 eV lower with no O–O or metal–metal bond. A wider search can still find lower ones. A sputtered or ALD film isn't made so, and its structure may differ.", "known_errors": "Such a form is almost never the stable one, and many sites have none. Of about 2,100, 99% lay over the mean of the two neighbouring charges in HSE06, and a neutral H atom by 1.7 to 3.2 eV. In eight small radicals in r²SCAN, each element's largest principal values were on average within 3% of those of PySCF with all electrons. In another, whose spin lies in a p orbital of O, r²SCAN's isotropic part there was 50% too large, and HSE06's 4%. At a Zn with spin in its d shell, the core's term that is left out can exceed the isotropic coupling. In six defects' cells in r²SCAN, four k-points moved the largest isotropic coupling by at most 3%, though in three the gap closed, so a larger cell, which wasn't tried, might not hold the electron so. LAK's and HSE06's values are at r²SCAN's structure, and would differ at their own. No second code has repeated a film.", "lab_check": "Against the largest principal values at ten nuclei, of interstitial Zn in ZnSe, H in CaF₂, muonium in MgO and the radicals ZnH, GaO and InO, HSE06's median miss was 5%, with eight within 30%, which passes our bars of 15% and three quarters. r²SCAN's was 5%, and LAK's 6%. But the only Ga and In among them, in GaO and InO, were 46 and 68% too small in HSE06, 30 and 44% in r²SCAN, and 10 and 12% in LAK. We found no measured coupling of a vacancy, or in a film.", "series": "Hyperfine couplings: oxygen vacancies in amorphous In–Ga oxide (In:Ga = 1:2)", "cell": {"name": "cell 4, site 93", "atoms_with_no_defect": "In24 Ga48 O108", "side_Å": 13.1, "film's_density_g/cm³": 5.82}, "charge": "+1", "metals_about_the_vacant_site_in_the_perfect_film": "InGa2", "about_this_form": ["The perfect film here is a lower form of the cell, to which the search for this defect led."], "electrons": "one more than O²⁻, OH⁻, H⁻ and H₂ need", "spin's_spread": {"r²SCAN": 0.041, "LAK": 0.039, "HSE06": 0.033}, "atom_with_the_most_spin_in_its_sphere": {"r²SCAN": "In 6", "LAK": "In 6", "HSE06": "In 6"}, "nuclei,_which_are_any_H_and_the_atoms_with_the_most_spin_or_contact_density": [{"nucleus": "¹¹⁵In of atom 6", "neighbours": "O at 2.06, 2.12, 2.13 and 2.31 Å; nearest metal Ga at 3.11 Å", "from_the_defect_Å": 2.02, "in_the_perfect_film": "O at 2.05, 2.10, 2.11, 2.12 and 2.22 Å; nearest metal Ga at 3.18 Å", "moved_from_there_Å": 0.15, "spin_in_s,_p_and_d": {"r²SCAN": "0.108 0.079 0.009", "LAK": "0.113 0.086 0.006", "HSE06": "0.125 0.080 0.011"}, "isotropic_coupling_MHz": {"r²SCAN": 3356, "LAK": 3317, "HSE06": 3535}, "principal_values_MHz": {"r²SCAN": [3270, 3277, 3520], "LAK": [3226, 3231, 3494], "HSE06": [3444, 3450, 3711]}}, {"nucleus": "¹⁷O of atom 169", "neighbours_(and_how_many_O_each_metal_has)": "Ga at 1.79 Å (4 O), In at 2.06 Å (4 O), In at 2.19 Å (6 O)", "from_the_defect_Å": 2.96, "in_the_perfect_film": "Ga at 1.78 Å (4 O), In at 2.05 Å (5 O), In at 2.21 Å (6 O)", "moved_from_there_Å": 0.07, "spin_in_s,_p_and_d": {"r²SCAN": "0.007 0.048 0.000", "LAK": "0.007 0.052 0.000", "HSE06": "0.007 0.048 0.000"}, "isotropic_coupling_MHz": {"r²SCAN": -62.6, "LAK": -63.6, "HSE06": -64.3}, "principal_values_MHz": {"r²SCAN": [-52.8, -53.3, -81.6], "LAK": [-53.8, -54.5, -82.5], "HSE06": [-54.4, -54.7, -83.7]}}, {"nucleus": "¹⁷O of atom 106", "neighbours_(and_how_many_O_each_metal_has)": "Ga at 1.85 Å (4 O), Ga at 1.97 Å (4 O), Ga at 2.35 Å (5 O), In at 2.42 Å (6 O)", "from_the_defect_Å": 2.65, "in_the_perfect_film": "Ga at 1.82 Å (4 O), Ga at 2.00 Å (5 O), In at 2.29 Å (6 O)", "moved_from_there_Å": 0.38, "spin_in_s,_p_and_d": {"r²SCAN": "0.004 0.042 0.000", "LAK": "0.005 0.046 0.000", "HSE06": "0.005 0.039 0.000"}, "isotropic_coupling_MHz": {"r²SCAN": -39.6, "LAK": -41.6, "HSE06": -39.2}, "principal_values_MHz": {"r²SCAN": [-30.9, -31.2, -56.8], "LAK": [-32.7, -32.8, -59.1], "HSE06": [-30.8, -31.1, -55.8]}}, {"nucleus": "⁶⁹Ga of atom 43", "neighbours": "O at 1.86, 1.91, 1.93 and 1.97 Å; nearest metal In at 3.08 Å", "from_the_defect_Å": 2.0, "in_the_perfect_film": "O at 1.84, 1.86, 1.88 and 1.91 Å; nearest metal In at 3.06 Å", "moved_from_there_Å": 0.3, "spin_in_s,_p_and_d": {"r²SCAN": "0.015 0.016 0.007", "LAK": "0.013 0.014 0.007", "HSE06": "0.014 0.016 0.007"}, "isotropic_coupling_MHz": {"r²SCAN": 283, "LAK": 264, "HSE06": 253}, "principal_values_MHz": {"r²SCAN": [268, 270, 311], "LAK": [247, 249, 295], "HSE06": [238, 240, 281]}}, {"nucleus": "¹¹⁵In of atom 0", "neighbours": "O at 2.04, 2.05, 2.08 and 2.13 Å; nearest metal Ga at 3.12 Å", "from_the_defect_Å": 5.6, "in_the_perfect_film": "O at 2.02, 2.05, 2.07 and 2.12 Å; nearest metal Ga at 3.11 Å", "moved_from_there_Å": 0.09, "spin_in_s,_p_and_d": {"r²SCAN": "0.003 0.001 0.001", "LAK": "0.002 0.001 0.001", "HSE06": "0.003 0.001 0.001"}, "isotropic_coupling_MHz": {"r²SCAN": 89.4, "LAK": 71.1, "HSE06": 74.8}, "principal_values_MHz": {"r²SCAN": [87.8, 88.2, 92.4], "LAK": [69.4, 69.7, 74.4], "HSE06": [73.1, 73.4, 78.0]}}, {"nucleus": "¹¹⁵In of atom 2", "neighbours": "O at 2.09, 2.12, 2.13, 2.26, 2.35 and 2.62 Å; nearest metal Ga at 3.10 Å", "from_the_defect_Å": 5.3, "in_the_perfect_film": "O at 2.08, 2.12, 2.13, 2.25 and 2.29 Å; nearest metal Ga at 3.12 Å", "moved_from_there_Å": 0.04, "spin_in_s,_p_and_d": {"r²SCAN": "0.003 0.001 0.000", "LAK": "0.003 0.001 0.000", "HSE06": "0.003 0.001 0.000"}, "isotropic_coupling_MHz": {"r²SCAN": 93.6, "LAK": 76.2, "HSE06": 82.4}, "principal_values_MHz": {"r²SCAN": [92.4, 92.6, 95.9], "LAK": [75.0, 75.1, 78.6], "HSE06": [81.1, 81.2, 84.7]}}], "ESR_pattern's_standard_deviation_mT": {"whole": {"r²SCAN": 345.2, "LAK": 341.1, "HSE06": 363.4}, "without_the_nucleus_that_adds_most": {"r²SCAN": 22.5, "LAK": 18.4, "HSE06": 18.8}}, "run_times": ["r²SCAN single point with spin, and hyperfine couplings, in VASP (179 atoms): 1,602 s on 16 vCPUs (Intel Xeon).", "LAK single point with spin, and hyperfine couplings, in VASP (179 atoms): 2,057 s on 16 vCPUs (Intel Xeon).", "HSE06 single point with spin, and hyperfine couplings, in VASP (179 atoms): 3,414 s on 32 vCPUs (Intel Xeon)."]}